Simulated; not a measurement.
{"series": "added HBr, on bare InP(110)", "what_changes": "the coverage", "about": "These values are gathered from the members' own records, and the series may have further members that aren't given here. A pair of members is compared in the methods that have both. The methods disagree on it if two put it in opposite orders, each by more than any stated margin, and it's otherwise too close to tell if one is within that margin. Signs are counted likewise. A percentage is null where the mean size is within the margin. Agreement between methods doesn't show that they're right.", "quantities": [{"quantity": "the mean energy of HBr(g) → HBr(surface, split or whole), in eV", "methods_and_checks": ["r²SCAN+rVV10, on the lowest structures that a search on learned potentials and DFT's relaxations found. A mean or a change counts from the starting surface. RPBE, rev-vdW-DF2 and HSE06 are single points on the r²SCAN+rVV10 structures and lattice, and of those only rev-vdW-DF2 has dispersion. The cell keeps the untreated lattice, so a modified layer can be strained. Energies have no zero-point, thermal or spin–orbit terms, and none is a barrier. Against measurements, r²SCAN+rVV10 overbound atoms on metals by a mean 12% of their bonds (28% for halogens), where RPBE erred by 5%, and its shifts of levels were off by 38%. Both missed our marks. No binding energy was checked on a semiconductor."], "members": [{"member": "0.7 per nm², or 1/6 for each (1×1) cell of the unreconstructed face", "note": "The added atoms lie on the surface, and break none of its back bonds. Still whole: 0 of the 1 HBr.", "r²SCAN+rVV10": -1.74, "RPBE": -1.16, "rev-vdW-DF2": -1.56, "HSE06": -1.5}, {"member": "2.0 per nm², or 1/2 for each (1×1) cell of the unreconstructed face", "note": "The added atoms lie on the surface, and break none of its back bonds. Still whole: 0 of the 3 HBr.", "r²SCAN+rVV10": -1.87, "RPBE": -1.25, "rev-vdW-DF2": -1.67, "HSE06": -1.61}, {"member": "4.1 per nm², or 1 for each (1×1) cell of the unreconstructed face", "note": "The added atoms lie on the surface, and break none of its back bonds. Still whole: 0 of the 6 HBr.", "r²SCAN+rVV10": -1.94, "RPBE": -1.27, "rev-vdW-DF2": -1.72, "HSE06": -1.66}, {"member": "6.1 per nm², or 3/2 for each (1×1) cell of the unreconstructed face", "note": "Back bonds broken in the cell: 3. Added atoms that lie beneath a neighbour: 2. Atoms other than H, N, O, S and halogens that lie over 1.2 Å from the starting places that they best match: 1 In (up to 4.1 Å; 1 lifted by over 1.5 Å, and at most 3.9) and 1 P (up to 2.7 Å; 1 lifted by over 1.5 Å, and at most 2.5). Still whole: 0 of the 9 HBr.", "r²SCAN+rVV10": -1.51, "RPBE": -0.92, "rev-vdW-DF2": -1.34, "HSE06": -1.25}, {"member": "8.2 per nm², or 2 for each (1×1) cell of the unreconstructed face", "note": "Back bonds broken in the cell: 11. Added atoms that lie beneath a neighbour: 3. Atoms other than H, N, O, S and halogens that lie over 1.2 Å from the starting places that they best match: 3 In (up to 4.9 Å; 3 lifted by over 1.5 Å, and at most 4.4) and 3 P (up to 6.8 Å; 3 lifted by over 1.5 Å, and at most 3.8). Still whole: 0 of the 12 HBr. New bonds among the surface's own atoms: 4 In–P.", "r²SCAN+rVV10": -1.39, "RPBE": -0.85, "rev-vdW-DF2": -1.23, "HSE06": -1.12}], "agreement": {"margin": 0.03, "all methods": {"on_each_member's_sign": {"agree": 5, "disagree": 0}, "on_each_pair's_order": {"agree": 9, "disagree": 0, "too_close_to_tell": 1}}, "RPBE against r²SCAN+rVV10": {"on_each_member's_sign": {"agree": 5, "disagree": 0}, "on_each_pair's_order": {"agree": 9, "disagree": 0, "too_close_to_tell": 1}, "mean_difference": 0.6, "mean_absolute_difference_as_percent_of_the_mean_size": 35.5, "mean_absolute_difference_in_changes_between_members_as_percent_of_their_mean_size": 20.5}, "rev-vdW-DF2 against r²SCAN+rVV10": {"on_each_member's_sign": {"agree": 5, "disagree": 0}, "on_each_pair's_order": {"agree": 10, "disagree": 0}, "mean_difference": 0.186, "mean_absolute_difference_as_percent_of_the_mean_size": 11.0, "mean_absolute_difference_in_changes_between_members_as_percent_of_their_mean_size": 10.3}, "HSE06 against r²SCAN+rVV10": {"on_each_member's_sign": {"agree": 5, "disagree": 0}, "on_each_pair's_order": {"agree": 10, "disagree": 0}, "mean_difference": 0.262, "mean_absolute_difference_as_percent_of_the_mean_size": 15.5, "mean_absolute_difference_in_changes_between_members_as_percent_of_their_mean_size": 6.2}}}, {"quantity": "the rise of the vacuum level over the slab's inside, in eV", "methods_and_checks": [{"for": ["0.7 per nm², or 1/6 for each (1×1) cell of the unreconstructed face", "2.0 per nm², or 1/2 for each (1×1) cell of the unreconstructed face", "4.1 per nm², or 1 for each (1×1) cell of the unreconstructed face"], "about": "r²SCAN+rVV10, on the lowest structures that a search on learned potentials and DFT's relaxations found. A mean or a change counts from the starting surface. RPBE, rev-vdW-DF2 and HSE06 are single points on the r²SCAN+rVV10 structures and lattice, and of those only rev-vdW-DF2 has dispersion. The cell keeps the untreated lattice, so a modified layer can be strained. Energies have no zero-point, thermal or spin–orbit terms, and none is a barrier. Against measurements, r²SCAN+rVV10 overbound atoms on metals by a mean 12% of their bonds (28% for halogens), where RPBE erred by 5%, and its shifts of levels were off by 38%. Both missed our marks. No binding energy was checked on a semiconductor."}, {"for": ["6.1 per nm², or 3/2 for each (1×1) cell of the unreconstructed face", "8.2 per nm², or 2 for each (1×1) cell of the unreconstructed face"], "about": "r²SCAN+rVV10, on the lowest structures that a search on learned potentials and DFT's relaxations found. A mean or a change counts from the starting surface. RPBE, rev-vdW-DF2 and HSE06 are single points on the r²SCAN+rVV10 structures and lattice, and of those only rev-vdW-DF2 has dispersion. The cell keeps the untreated lattice, so a modified layer can be strained. Energies have no zero-point, thermal or spin–orbit terms, and none is a barrier. Against measurements, r²SCAN+rVV10 overbound atoms on metals by a mean 12% of their bonds (28% for halogens), where RPBE erred by 5%, and its shifts of levels were off by 38%. Both missed our marks. No binding energy was checked on a semiconductor. A rebuilt layer's shift of levels depends on the structure that its search ended in, which all the methods share. In 76 such layers a second search moved it by a mean 22% (0.24 eV) in r²SCAN+rVV10, and by up to 2 eV, with a change of sign. It moved 78 plain overlayers' shifts by a mean 4%, and seven of those by 0.05 to 0.5 eV."}], "members": [{"member": "0.7 per nm², or 1/6 for each (1×1) cell of the unreconstructed face", "r²SCAN+rVV10": 0.29, "RPBE": 0.29, "rev-vdW-DF2": 0.28, "HSE06": 0.3}, {"member": "2.0 per nm², or 1/2 for each (1×1) cell of the unreconstructed face", "r²SCAN+rVV10": 0.71, "RPBE": 0.72, "rev-vdW-DF2": 0.7, "HSE06": 0.75}, {"member": "4.1 per nm², or 1 for each (1×1) cell of the unreconstructed face", "r²SCAN+rVV10": 1.07, "RPBE": 1.09, "rev-vdW-DF2": 1.06, "HSE06": 1.15}, {"member": "6.1 per nm², or 3/2 for each (1×1) cell of the unreconstructed face", "r²SCAN+rVV10": 1.53, "RPBE": 1.54, "rev-vdW-DF2": 1.48, "HSE06": 1.62}, {"member": "8.2 per nm², or 2 for each (1×1) cell of the unreconstructed face", "r²SCAN+rVV10": 0.28, "RPBE": 0.33, "rev-vdW-DF2": 0.32, "HSE06": 0.35}], "agreement": {"margin": 0.03, "all methods": {"on_each_member's_sign": {"agree": 5, "disagree": 0}, "on_each_pair's_order": {"agree": 9, "disagree": 0, "too_close_to_tell": 1}}, "RPBE against r²SCAN+rVV10": {"on_each_member's_sign": {"agree": 5, "disagree": 0}, "on_each_pair's_order": {"agree": 9, "disagree": 0, "too_close_to_tell": 1}, "mean_difference": 0.018, "mean_absolute_difference_as_percent_of_the_mean_size": 2.3, "mean_absolute_difference_in_changes_between_members_as_percent_of_their_mean_size": 3.4}, "rev-vdW-DF2 against r²SCAN+rVV10": {"on_each_member's_sign": {"agree": 5, "disagree": 0}, "on_each_pair's_order": {"agree": 9, "disagree": 0, "too_close_to_tell": 1}, "mean_difference": -0.008, "mean_absolute_difference_as_percent_of_the_mean_size": 3.1, "mean_absolute_difference_in_changes_between_members_as_percent_of_their_mean_size": 5.5}, "HSE06 against r²SCAN+rVV10": {"on_each_member's_sign": {"agree": 5, "disagree": 0}, "on_each_pair's_order": {"agree": 9, "disagree": 0, "too_close_to_tell": 1}, "mean_difference": 0.058, "mean_absolute_difference_as_percent_of_the_mean_size": 7.5, "mean_absolute_difference_in_changes_between_members_as_percent_of_their_mean_size": 6.1}}}, {"quantity": "the energy to take off InBr(g), in eV", "methods_and_checks": ["r²SCAN+rVV10. Each value is one local removal from the lowest structure that a search found, with ligands from within 5 Å. What stays behind was only relaxed, so a value is an upper bound, and can jump by several eV between members with the atom that was within reach and how well its hole heals. All the methods share those structures, so their agreement doesn't make such a jump a trend in etching. None has been checked against a measurement. RPBE, rev-vdW-DF2 and HSE06 are single points on the r²SCAN+rVV10 structures and lattice, and of those only rev-vdW-DF2 has dispersion. The cell keeps the untreated lattice, so a modified layer can be strained. Energies have no zero-point, thermal or spin–orbit terms, and none is a barrier."], "members": [{"member": "0.7 per nm², or 1/6 for each (1×1) cell of the unreconstructed face", "note": "Bonds cut: 3 In–P. It had 1 of its 1 ligand already.", "r²SCAN+rVV10": 2.98, "RPBE": 1.56, "rev-vdW-DF2": 2.24, "HSE06": 2.54}, {"member": "2.0 per nm², or 1/2 for each (1×1) cell of the unreconstructed face", "note": "Bonds cut: 3 In–P. It had 1 of its 1 ligand already.", "r²SCAN+rVV10": 3.12, "RPBE": 1.59, "rev-vdW-DF2": 2.35, "HSE06": 2.66}, {"member": "4.1 per nm², or 1 for each (1×1) cell of the unreconstructed face", "note": "Bonds cut: 3 In–P. It had 1 of its 1 ligand already.", "r²SCAN+rVV10": 3.57, "RPBE": 1.85, "rev-vdW-DF2": 2.77, "HSE06": 3.0}], "agreement": {"margin": 0.03, "all methods": {"on_each_member's_sign": {"agree": 3, "disagree": 0}, "on_each_pair's_order": {"agree": 2, "disagree": 0, "too_close_to_tell": 1}}, "RPBE against r²SCAN+rVV10": {"on_each_member's_sign": {"agree": 3, "disagree": 0}, "on_each_pair's_order": {"agree": 2, "disagree": 0, "too_close_to_tell": 1}, "mean_difference": -1.56, "mean_absolute_difference_as_percent_of_the_mean_size": 48.3, "mean_absolute_difference_in_changes_between_members_as_percent_of_their_mean_size": 50.8}, "rev-vdW-DF2 against r²SCAN+rVV10": {"on_each_member's_sign": {"agree": 3, "disagree": 0}, "on_each_pair's_order": {"agree": 3, "disagree": 0}, "mean_difference": -0.77, "mean_absolute_difference_as_percent_of_the_mean_size": 23.9, "mean_absolute_difference_in_changes_between_members_as_percent_of_their_mean_size": 10.2}, "HSE06 against r²SCAN+rVV10": {"on_each_member's_sign": {"agree": 3, "disagree": 0}, "on_each_pair's_order": {"agree": 3, "disagree": 0}, "mean_difference": -0.49, "mean_absolute_difference_as_percent_of_the_mean_size": 15.2, "mean_absolute_difference_in_changes_between_members_as_percent_of_their_mean_size": 22.0}}}, {"quantity": "the mean energy of HBr(g) → HBr(surface, split or whole), with the RPA, in eV", "methods_and_checks": ["r²SCAN+rVV10, as for the other mean energy. The RPA is exact exchange and the random-phase approximation's correlation on PBEsol's orbitals, in the DFT code, as single points without spin on the r²SCAN+rVV10 structures, and rSE adds renormalised single excitations. The slabs have one shifted k-point, or 2×2 where that needed a large correction, and 10 Å or more of vacuum, and the response a cutoff of 200 eV, with the DFT code's own corrections for the mesh and that cutoff. A 2×2 mesh moved three such energies by at most 2%, and six with large corrections by 1 to 22% (about 0.02 eV at most). 400 eV moved three on Si(100) by about 1%. These values haven't been checked against measurements."], "members": [{"member": "0.7 per nm², or 1/6 for each (1×1) cell of the unreconstructed face", "r²SCAN+rVV10": -1.74, "RPA": -1.55, "RPA+rSE": -1.67}, {"member": "2.0 per nm², or 1/2 for each (1×1) cell of the unreconstructed face", "r²SCAN+rVV10": -1.87, "RPA": -1.68, "RPA+rSE": -1.8}, {"member": "4.1 per nm², or 1 for each (1×1) cell of the unreconstructed face", "r²SCAN+rVV10": -1.94, "RPA": -1.74, "RPA+rSE": -1.87}, {"member": "6.1 per nm², or 3/2 for each (1×1) cell of the unreconstructed face", "r²SCAN+rVV10": -1.51, "RPA": -1.33, "RPA+rSE": -1.47}, {"member": "8.2 per nm², or 2 for each (1×1) cell of the unreconstructed face", "r²SCAN+rVV10": -1.39, "RPA": -1.21, "RPA+rSE": -1.36}], "agreement": {"margin": 0.03, "all methods": {"on_each_member's_sign": {"agree": 5, "disagree": 0}, "on_each_pair's_order": {"agree": 10, "disagree": 0}}, "RPA against r²SCAN+rVV10": {"on_each_member's_sign": {"agree": 5, "disagree": 0}, "on_each_pair's_order": {"agree": 10, "disagree": 0}, "mean_difference": 0.188, "mean_absolute_difference_as_percent_of_the_mean_size": 11.1, "mean_absolute_difference_in_changes_between_members_as_percent_of_their_mean_size": 3.4}, "RPA+rSE against r²SCAN+rVV10": {"on_each_member's_sign": {"agree": 5, "disagree": 0}, "on_each_pair's_order": {"agree": 10, "disagree": 0}, "mean_difference": 0.056, "mean_absolute_difference_as_percent_of_the_mean_size": 3.3, "mean_absolute_difference_in_changes_between_members_as_percent_of_their_mean_size": 7.5}}}, {"quantity": "the energy to take off InBr₃(g), in eV", "methods_and_checks": ["r²SCAN+rVV10. Each value is one local removal from the lowest structure that a search found, with ligands from within 5 Å. What stays behind was only relaxed, so a value is an upper bound, and can jump by several eV between members with the atom that was within reach and how well its hole heals. All the methods share those structures, so their agreement doesn't make such a jump a trend in etching. None has been checked against a measurement. RPBE, rev-vdW-DF2 and HSE06 are single points on the r²SCAN+rVV10 structures and lattice, and of those only rev-vdW-DF2 has dispersion. The cell keeps the untreated lattice, so a modified layer can be strained. Energies have no zero-point, thermal or spin–orbit terms, and none is a barrier."], "members": [{"member": "2.0 per nm², or 1/2 for each (1×1) cell of the unreconstructed face", "note": "Bonds cut: 3 In–P and 2 In–Br. It had 1 of its 3 ligands, and took 2 from other atoms.", "r²SCAN+rVV10": 3.92, "RPBE": 2.19, "rev-vdW-DF2": 3.4, "HSE06": 3.18}, {"member": "4.1 per nm², or 1 for each (1×1) cell of the unreconstructed face", "note": "Bonds cut: 3 In–P and 2 In–Br. It had 1 of its 3 ligands, and took 2 from other atoms.", "r²SCAN+rVV10": 4.4, "RPBE": 2.33, "rev-vdW-DF2": 3.76, "HSE06": 3.51}, {"member": "6.1 per nm², or 3/2 for each (1×1) cell of the unreconstructed face", "note": "Bonds cut: 1 In–P. It had 3 of its 3 ligands already.", "r²SCAN+rVV10": 1.87, "RPBE": 0.45, "rev-vdW-DF2": 1.59, "HSE06": 1.1}, {"member": "8.2 per nm², or 2 for each (1×1) cell of the unreconstructed face", "note": "Bonds cut: 3 In–P and 2 In–Br. It had 1 of its 3 ligands, and took 2 from other atoms.", "r²SCAN+rVV10": 3.08, "RPBE": 1.34, "rev-vdW-DF2": 2.59, "HSE06": 2.28}], "agreement": {"margin": 0.03, "all methods": {"on_each_member's_sign": {"agree": 4, "disagree": 0}, "on_each_pair's_order": {"agree": 6, "disagree": 0}}, "RPBE against r²SCAN+rVV10": {"on_each_member's_sign": {"agree": 4, "disagree": 0}, "on_each_pair's_order": {"agree": 6, "disagree": 0}, "mean_difference": -1.74, "mean_absolute_difference_as_percent_of_the_mean_size": 52.4, "mean_absolute_difference_in_changes_between_members_as_percent_of_their_mean_size": 23.3}, "rev-vdW-DF2 against r²SCAN+rVV10": {"on_each_member's_sign": {"agree": 4, "disagree": 0}, "on_each_pair's_order": {"agree": 6, "disagree": 0}, "mean_difference": -0.483, "mean_absolute_difference_as_percent_of_the_mean_size": 14.5, "mean_absolute_difference_in_changes_between_members_as_percent_of_their_mean_size": 13.2}, "HSE06 against r²SCAN+rVV10": {"on_each_member's_sign": {"agree": 4, "disagree": 0}, "on_each_pair's_order": {"agree": 6, "disagree": 0}, "mean_difference": -0.8, "mean_absolute_difference_as_percent_of_the_mean_size": 24.1, "mean_absolute_difference_in_changes_between_members_as_percent_of_their_mean_size": 5.7}}}, {"quantity": "the energy to take off PBr₃(g), in eV", "methods_and_checks": ["r²SCAN+rVV10. Each value is one local removal from the lowest structure that a search found, with ligands from within 5 Å. What stays behind was only relaxed, so a value is an upper bound, and can jump by several eV between members with the atom that was within reach and how well its hole heals. All the methods share those structures, so their agreement doesn't make such a jump a trend in etching. None has been checked against a measurement. RPBE, rev-vdW-DF2 and HSE06 are single points on the r²SCAN+rVV10 structures and lattice, and of those only rev-vdW-DF2 has dispersion. The cell keeps the untreated lattice, so a modified layer can be strained. Energies have no zero-point, thermal or spin–orbit terms, and none is a barrier."], "members": [{"member": "2.0 per nm², or 1/2 for each (1×1) cell of the unreconstructed face", "note": "Bonds cut: 3 In–P, 1 P–H and 3 In–Br. It had none of its 3 ligands, and took 3 from other atoms. With the rest in its lowest known form it would be 5.45 eV in r²SCAN+rVV10.", "r²SCAN+rVV10": 6.18, "RPBE": 3.98, "rev-vdW-DF2": 5.0, "HSE06": 5.45}, {"member": "4.1 per nm², or 1 for each (1×1) cell of the unreconstructed face", "note": "Bonds cut: 3 In–P, 1 P–H and 3 In–Br. It had none of its 3 ligands, and took 3 from other atoms.", "r²SCAN+rVV10": 6.27, "RPBE": 3.72, "rev-vdW-DF2": 4.95, "HSE06": 5.43}, {"member": "6.1 per nm², or 3/2 for each (1×1) cell of the unreconstructed face", "note": "Bonds cut: 3 In–Br, 3 In–P and 1 P–H. It had none of its 3 ligands, and took 3 from other atoms.", "r²SCAN+rVV10": 5.03, "RPBE": 2.21, "rev-vdW-DF2": 3.77, "HSE06": 4.01}, {"member": "8.2 per nm², or 2 for each (1×1) cell of the unreconstructed face", "note": "Bonds cut: 1 In–P, 2 P–H and 3 In–Br. It had none of its 3 ligands, and took 3 from other atoms.", "r²SCAN+rVV10": 5.44, "RPBE": 3.34, "rev-vdW-DF2": 4.58, "HSE06": 4.59}], "agreement": {"margin": 0.03, "all methods": {"on_each_member's_sign": {"agree": 4, "disagree": 0}, "on_each_pair's_order": {"agree": 5, "disagree": 1}}, "RPBE against r²SCAN+rVV10": {"on_each_member's_sign": {"agree": 4, "disagree": 0}, "on_each_pair's_order": {"agree": 5, "disagree": 1}, "mean_difference": -2.42, "mean_absolute_difference_as_percent_of_the_mean_size": 42.2, "mean_absolute_difference_in_changes_between_members_as_percent_of_their_mean_size": 56.3}, "rev-vdW-DF2 against r²SCAN+rVV10": {"on_each_member's_sign": {"agree": 4, "disagree": 0}, "on_each_pair's_order": {"agree": 5, "disagree": 1}, "mean_difference": -1.15, "mean_absolute_difference_as_percent_of_the_mean_size": 20.2, "mean_absolute_difference_in_changes_between_members_as_percent_of_their_mean_size": 32.7}, "HSE06 against r²SCAN+rVV10": {"on_each_member's_sign": {"agree": 4, "disagree": 0}, "on_each_pair's_order": {"agree": 5, "disagree": 0, "too_close_to_tell": 1}, "mean_difference": -0.86, "mean_absolute_difference_as_percent_of_the_mean_size": 15.0, "mean_absolute_difference_in_changes_between_members_as_percent_of_their_mean_size": 19.7}}}]}